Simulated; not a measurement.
{"formula": "AgCrF4", "space_group": "P2_1/c", "property": "infrared spectrum", "method": {"name": "r²SCAN+U (U = 1 eV on Cr), from the harmonic vibrations at Γ and the Born charges, with those charges from Berry phases, and with the electronic permittivity in HSE06", "program": "dft", "known_error": "In our tests of r²SCAN on 200 measured infrared and Raman lines of 41 crystals, half of the frequencies were within 1.6% and nine in ten within 7%, soft ones worst, but no intensity was compared with a measurement; none of those tests was on a magnet."}, "notes": ["In our tests HSE06's electronic permittivity was 5% below the measured one in MnO, and 7 to 25% below PBEsol+U's in four oxides.", "By symmetry, the optical modes are 6Ag + 6Bg, seen in Raman spectra alone; and 11Au + 10Bu, seen in infrared spectra alone.", "Only a few kinds of bond are examined in naming a mode's motion, so it may also stretch others.", "The lines are at their harmonic, transverse frequencies. Stability away from Γ wasn't calculated. Intensities are areas, averaged over directions and for a mole of the formula as it's written. A relative one has the largest as 100, and is null where symmetry forbids the line. Brackets give the direction of the field that is absorbed. Only the main shares of the kinetic energy are given.", "The remaining notes are on the crystal's structure and ground state.", "In our tests on five chlorides and bromides, the gap in r²SCAN with a U was up to 1.5 eV too narrow. We have tested no fluoride, whose gap may be several eV too narrow.", "r²SCAN+U can choose the wrong magnetic order, or give one to a crystal that really has none."], "caution": "Some of these results are doubtful; see the notes after them.", "values": {"infrared_active_lines": 21, "strongest_line_cm-1": 558, "its_intensity_km_per_mol": 567, "total_intensity_km_per_mol": 1812, "highest_polar_longitudinal_frequency_cm-1": 672, "lines": [{"frequency_cm-1": 16, "symmetry": "Au (∥ b)", "relative_intensity": 0, "raman_active": false, "kinetic_energy": "Ag 88%"}, {"frequency_cm-1": 27, "symmetry": "Bu (⊥ b)", "relative_intensity": 3, "raman_active": false, "kinetic_energy": "Ag 75%, F 16%"}, {"frequency_cm-1": 68, "symmetry": "Bu (⊥ b)", "relative_intensity": 2, "raman_active": false, "kinetic_energy": "Ag 58%, F 27%"}, {"frequency_cm-1": 70, "symmetry": "Au (∥ b)", "relative_intensity": 0, "raman_active": false, "kinetic_energy": "Ag 90%"}, {"frequency_cm-1": 106, "symmetry": "Ag", "relative_intensity": null, "raman_active": true, "kinetic_energy": "F 100%"}, {"frequency_cm-1": 116, "symmetry": "Au (∥ b)", "relative_intensity": 2, "raman_active": false, "kinetic_energy": "Ag 54%, F 28%, Cr 18%"}, {"frequency_cm-1": 136, "symmetry": "Bu (⊥ b)", "relative_intensity": 5, "raman_active": false, "kinetic_energy": "Ag 51%, F 39%"}, {"frequency_cm-1": 154, "symmetry": "Ag", "relative_intensity": null, "raman_active": true, "kinetic_energy": "F 100%"}, {"frequency_cm-1": 158, "symmetry": "Au (∥ b)", "relative_intensity": 0, "raman_active": false, "kinetic_energy": "F 69%, Cr 23%"}, {"frequency_cm-1": 167, "symmetry": "Bg", "relative_intensity": null, "raman_active": true, "kinetic_energy": "F 100%"}, {"frequency_cm-1": 197, "symmetry": "Bg", "relative_intensity": null, "raman_active": true, "kinetic_energy": "F 100%"}, {"frequency_cm-1": 202, "symmetry": "Bu (⊥ b)", "relative_intensity": 7, "raman_active": false, "kinetic_energy": "F 81%"}, {"frequency_cm-1": 209, "symmetry": "Ag", "relative_intensity": null, "raman_active": true, "kinetic_energy": "F 100%"}, {"frequency_cm-1": 213, "symmetry": "Bu (⊥ b)", "relative_intensity": 0, "raman_active": false, "kinetic_energy": "F 81%"}, {"frequency_cm-1": 221, "symmetry": "Au (∥ b)", "relative_intensity": 1, "raman_active": false, "kinetic_energy": "F 91%"}, {"frequency_cm-1": 234, "symmetry": "Au (∥ b)", "relative_intensity": 0, "raman_active": false, "kinetic_energy": "F 64%, Cr 31%"}, {"frequency_cm-1": 283, "symmetry": "Au (∥ b)", "relative_intensity": 18, "raman_active": false, "kinetic_energy": "F 55%, Cr 42%"}, {"frequency_cm-1": 292, "symmetry": "Ag", "relative_intensity": null, "raman_active": true, "kinetic_energy": "F 100%"}, {"frequency_cm-1": 293, "symmetry": "Bu (⊥ b)", "relative_intensity": 15, "raman_active": false, "kinetic_energy": "F 71%, Cr 29%"}, {"frequency_cm-1": 297, "symmetry": "Bg", "relative_intensity": null, "raman_active": true, "kinetic_energy": "F 100%"}, {"frequency_cm-1": 297, "symmetry": "Bu (⊥ b)", "relative_intensity": 5, "raman_active": false, "kinetic_energy": "F 57%, Cr 36%"}, {"frequency_cm-1": 307, "symmetry": "Au (∥ b)", "relative_intensity": 0, "raman_active": false, "kinetic_energy": "F 89%"}, {"frequency_cm-1": 322, "symmetry": "Bg", "relative_intensity": null, "raman_active": true, "kinetic_energy": "F 100%"}, {"frequency_cm-1": 434, "symmetry": "Au (∥ b)", "relative_intensity": 4, "raman_active": false, "kinetic_energy": "Cr 74%, F 26%", "motion": "stretches Cr–F"}, {"frequency_cm-1": 450, "symmetry": "Bu (⊥ b)", "relative_intensity": 2, "raman_active": false, "kinetic_energy": "Cr 63%, F 36%", "motion": "stretches Cr–F"}, {"frequency_cm-1": 461, "symmetry": "Bg", "relative_intensity": null, "raman_active": true, "kinetic_energy": "F 100%", "motion": "stretches Cr–F"}, {"frequency_cm-1": 499, "symmetry": "Ag", "relative_intensity": null, "raman_active": true, "kinetic_energy": "F 100%", "motion": "stretches Cr–F"}, {"frequency_cm-1": 502, "symmetry": "Bu (⊥ b)", "relative_intensity": 76, "raman_active": false, "kinetic_energy": "F 74%, Cr 26%", "motion": "stretches Cr–F"}, {"frequency_cm-1": 507, "symmetry": "Au (∥ b)", "relative_intensity": 69, "raman_active": false, "kinetic_energy": "F 77%, Cr 23%", "motion": "stretches Cr–F"}, {"frequency_cm-1": 528, "symmetry": "Ag", "relative_intensity": null, "raman_active": true, "kinetic_energy": "F 100%", "motion": "stretches Cr–F"}, {"frequency_cm-1": 541, "symmetry": "Au (∥ b)", "relative_intensity": 9, "raman_active": false, "kinetic_energy": "F 56%, Cr 44%", "motion": "stretches Cr–F"}, {"frequency_cm-1": 558, "symmetry": "Bu (⊥ b)", "relative_intensity": 100, "raman_active": false, "kinetic_energy": "F 53%, Cr 47%", "motion": "stretches Cr–F"}, {"frequency_cm-1": 594, "symmetry": "Bg", "relative_intensity": null, "raman_active": true, "kinetic_energy": "F 100%", "motion": "stretches Cr–F"}]}, "structure": {"cell": {"a": 5.975, "b": 4.957, "c": 5.253, "beta": 97.3}, "sites": [["Ag", "2a", 0, 0, 0], ["Cr", "2d", 0.5, 0, 0.5], ["F", "4e", 0.2014, 0.1201, 0.4154], ["F", "4e", 0.4104, 0.8167, 0.7958]], "relaxed_in": "r²SCAN+U (U = 1 eV on Cr)", "starting_structure": "a calculated one, made by putting other elements into a structure from the Materials Project or the Crystallography Open Database and relaxing it with the learned potential PET-OMat"}, "ground_state": {"method": "r²SCAN+U", "program": "dft", "energy_above_hull_meV_per_atom": 13, "magnetic_order": "ferromagnetic", "kind_of_order_is_decided_in_this_method": false}, "notes_on_the_results": {"notes": ["The Born charges, as means over directions and each element's atoms, are 1.38 for Ag, 3.37 for Cr and −1.19 for F. A line's dipole needn't follow from the mean Born charges, since their principal values run from 1.06 to 1.70 for Ag and from −2.18 to −0.61 for F.", "The polar mode at 16 cm⁻¹ is so soft that a small error in the forces would move it far.", "The lowest vibration at Γ, at 16 cm⁻¹, is too near zero to tell whether the crystal would distort.", "The remaining notes are on the crystal's structure and ground state.", "The crystal's relaxation moved far from the starting structure.", "The magnetic order is undecided, since the lowest states are too close to rank with confidence.", "The gap depends on the order: in r²SCAN+U and on the same k-points, another state, with opposed spins and no net moment, has a gap that is 0.44 eV wider."]}, "run_times": {"this_property": ["r²SCAN+U finite-difference Γ-point phonons with their ground state (12 atoms, 90 k-points, spin-polarised): 1.9 min on 16 vCPUs (AMD EPYC).", "r²SCAN+U single point with Berry-phase polarisation, 19 runs (12 atoms, 180 k-points, spin-polarised): 11 to 26 s each on 16 vCPUs (AMD EPYC), summing to 5.9 min.", "HSE06 single point (12 atoms, 36 k-points, spin-polarised): 17 s on 16 vCPUs (AMD EPYC).", "HSE06 DFPT permittivity and Born charges with their ground state (12 atoms, 36 k-points, further k-points of its own for the field's response, spin-polarised): 4.1 min on 16 vCPUs (AMD EPYC).", "Together these used 3.2 vCPU-hours."]}}